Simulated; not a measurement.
{"title": "La dissolved in NbSi₂", "series": ["Guests in NbSi₂, on the Nb site", "Guests in NbSi₂, on the Si site", "La in silicides, on a metal's site", "La in silicides, on a non-metal's site"], "method": "Plane-wave PAW DFT in our DFT code, in a neutral periodic cell of the ideal crystal, of fixed size, at 0 K, with no zero-point energy or spin–orbit coupling. The learned potential PET-OMat-S 1.0 proposed starting structures, and gives none of the values. r²SCAN relaxed them with quicker settings: a 2×2×2 k-mesh, a smearing of 0.2 eV, coarser grids, larger cores for a host's late metals, and plane waves that fade out around 390 eV. r²SCAN's energies are single points at those structures, on a 5×5×5 mesh (interpolated from a coarser one) with that cutoff at 390 eV and a search for lower electronic and magnetic states, and are extrapolated from a smearing of 0.1 eV to none. PBEsol, RPBE and optB86b-vdW gave single points on the coarse mesh, with spin only where r²SCAN has moments and with those structures stretched to each one's own lattice, and take r²SCAN's correction for the mesh.", "definitions": "A solution energy is that of putting one guest atom in the crystal, and is positive where that costs energy. The guest comes from double hexagonal close-packed La. A removed host atom goes to a reservoir at either of two limits. Each is where the host meets that pure element (body-centred cubic Nb; diamond-cubic Si) or, if that comes first, where the other element's vacancies cost nothing. Each method has its own limits, which are named as in r²SCAN. These are outer bounds, which ignore antisites, the host's other compounds and any that the guest would form. A relaxation volume is by how much the defect would swell the crystal at a fixed shape (which the bulk modulus also assumes), from the cell's pressure. The strain energy is roughly what that swelling would take off the solution energy, and hasn't been taken off. A route's highest saddle includes the making of any vacancy, and so is its activation energy in equilibrium, along its easiest direction. Routes and sites that aren't listed aren't compared, and may be lower.", "known_errors": "These solution energies haven't been checked against measurements. In compounds, activation energies were on average 51% off the measured ones, and 9 of 10 were too high. That misses our mark for the values. In tests, a final mesh 1.6 times as dense moved 9 solution energies by 0.03 eV on average (0.9% of their size, and 0.06 eV at most). Cells of twice the size moved 15 solution energies by 0.05 eV on average (1.4% of their size, and 0.19 eV at most). VASP in our DFT code's place moved 9 solution energies by 0.01 eV on average (0.3% of their size, and 0.03 eV at most).", "host": {"name": "NbSi₂", "structure": "CrSi₂ type", "space_group": "P6_222 (180)", "r²SCAN lattice constants, Å": [4.795, 4.795, 6.582], "r²SCAN bulk modulus, GPa": 185, "supercell": "162 sites, at least 13.16 Å from their images", "formation energy, eV per atom": {"r²SCAN": -0.54, "PBEsol": -0.66, "RPBE": -0.53, "optB86b-vdW": -0.53}, "r²SCAN mean Bader charges, e": {"Nb": 0.9, "Si": -0.45}, "r²SCAN chemical potentials, in eV from the pure elements'": {"Nb-rich": {"Nb": 0.0, "Si": -0.8}, "Si-rich": {"Nb": -1.61, "Si": 0.0}}}, "sites": {"on the Nb site": {"solution energy, eV": {"against pure Nb": {"r²SCAN": 4.53, "PBEsol": 4.11, "RPBE": 4.0, "optB86b-vdW": 3.86}, "Nb-rich": {"r²SCAN": 4.53, "PBEsol": 4.11, "RPBE": 4.0, "optB86b-vdW": 3.86}, "Si-rich": {"r²SCAN": 2.92, "PBEsol": 2.13, "RPBE": 2.42, "optB86b-vdW": 2.26}}, "agreement": "r²SCAN, PBEsol, RPBE and optB86b-vdW put its value against pure Nb from 3.86 to 4.53 eV, a spread of 15% of r²SCAN's value.", "in r²SCAN": {"guest's nearest atoms' distances, Å": {"Si": [2.76, 2.76, 2.76, 2.76, 2.89, 2.89, 2.89, 2.89, 2.97, 2.97], "Nb": [3.27, 3.27, 3.27, 3.27]}, "guest's Bader charge, e": 0.96, "guest's Bader volume, Å³": 17.5, "guest's moment, μB": 0.0, "relaxation volume, Å³": 20.6, "those distances in the perfect crystal, Å": {"Si": [2.61, 2.61, 2.61, 2.61, 2.74, 2.74, 2.74, 2.74, 2.84, 2.84], "Nb": [3.25, 3.25, 3.25, 3.25]}, "guest's distance from the site, Å": 0.0, "largest move of a host atom, Å": 0.16, "strain energy of the fixed cell, eV": 0.1, "atoms around the guest (x y z from it, Å)": "Si -1.29 -0.68 2.34; Si 1.29 0.68 2.34; Si -1.29 0.68 -2.34; Si 1.29 -0.68 -2.35; Si 2.53 -1.39 0.05; Si -2.53 1.39 0.05; Si 2.53 1.39 -0.05; Si -2.53 -1.39 -0.05; Si 0.00 -2.97 0.00; Si 0.00 2.97 0.00; Nb 1.20 -2.09 2.22; Nb -1.20 -2.08 -2.22; Nb -1.20 2.09 2.22; Nb 1.20 2.09 -2.22"}}, "on the Si site": {"solution energy, eV": {"against pure Si": {"r²SCAN": 4.48, "PBEsol": 4.39, "RPBE": 4.29, "optB86b-vdW": 4.06}, "Nb-rich": {"r²SCAN": 3.68, "PBEsol": 3.4, "RPBE": 3.5, "optB86b-vdW": 3.26}, "Si-rich": {"r²SCAN": 4.48, "PBEsol": 4.39, "RPBE": 4.29, "optB86b-vdW": 4.06}}, "agreement": "r²SCAN, PBEsol, RPBE and optB86b-vdW put its value against pure Si from 4.06 to 4.48 eV, a spread of 9% of r²SCAN's value.", "in r²SCAN": {"guest's nearest atoms' distances, Å": {"Nb": [2.74, 2.8, 2.86, 2.9, 2.96], "Si": [2.85, 2.88, 2.91, 2.91, 2.94, 3.18, 3.22, 3.26, 3.33]}, "guest's Bader charge, e": 0.75, "guest's Bader volume, Å³": 18.1, "guest's moment, μB": 0.0, "relaxation volume, Å³": 18.8, "those distances in the perfect crystal, Å": {"Si": [2.56, 2.56, 2.63, 2.84, 2.84, 3.16, 3.16], "Nb": [2.61, 2.61, 2.74, 2.74, 2.84]}, "guest's distance from the site, Å": 0.07, "largest move of a host atom, Å": 0.37, "strain energy of the fixed cell, eV": 0.09, "atoms around the guest (x y z from it, Å)": "Nb 1.32 -0.79 2.26; Nb 0.01 1.47 -2.38; Si -1.39 0.78 2.36; Nb -2.47 1.44 -0.03; Si 0.02 -1.54 -2.43; Nb 0.04 -2.90 -0.09; Si 0.15 2.90 -0.12; Si -2.50 -1.48 -0.06; Si 2.60 -1.37 -0.01; Nb 2.58 1.45 -0.06; Si -1.11 -2.08 2.13; Si -2.31 0.02 -2.24; Si 1.27 2.11 2.13; Si 2.46 -0.02 -2.25"}}}, "compared": {"Nb-rich": {"lowest of these sites": {"r²SCAN": "Si site", "PBEsol": "Si site", "RPBE": "Si site", "optB86b-vdW": "Si site"}, "each route's highest saddle over the guest on its lowest site, or in a pair with a vacancy where that lies lower, eV": {"by Si vacancies": {"r²SCAN": 2.49, "PBEsol": 2.45, "RPBE": 2.45, "optB86b-vdW": 2.42}}, "such a pair's depth under the lowest site, with its vacancy paid for and with no clusters, eV": {"on Si sites": {"r²SCAN": 1.14, "PBEsol": 0.87, "RPBE": 1.09, "optB86b-vdW": 0.95}}}, "Si-rich": {"lowest of these sites": {"r²SCAN": "Nb site", "PBEsol": "Nb site", "RPBE": "Nb site", "optB86b-vdW": "Nb site"}, "each route's highest saddle over the guest on its lowest site, eV": {"by Si vacancies": {"r²SCAN": 3.71, "PBEsol": 4.82, "RPBE": 4.01, "optB86b-vdW": 4.07}}}}, "run_times": ["r²SCAN relaxation of the perfect supercell, in our DFT code (162 atoms): 75 s on 16 vCPUs (AMD EPYC).", "r²SCAN single points at the full cutoff, on the fine mesh with a search for lower electronic states, and on the coarse mesh, in our DFT code, 3 runs (162 atoms): 35 to 42 s each on one H100.", "single points in PBEsol, RPBE, optB86b-vdW, in our DFT code, 3 runs (162 atoms): 11 to 15 s each on one H100.", "relaxations of a reference crystal or molecule in each functional, in our DFT code, 8 runs (1 to 9 atoms): 5 to 38 s each on 8 vCPUs (AMD EPYC).", "a search for single sites' forms with the learned potential PET-OMat-S 1.0, which only proposes structures, 2 runs (162 atoms): 75 to 103 s each on 4 vCPUs (AMD EPYC).", "r²SCAN relaxations of one site, in our DFT code, 2 runs (162 atoms): 138 to 238 s each on 8 vCPUs (AMD EPYC 9755)."]}